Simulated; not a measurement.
{"formula": "Ni12Ga3As", "space_group": "P4/mmm", "property": "magnetic moments under pressure", "method": {"name": "r²SCAN, from cells of slightly less and more volume with the shape and atoms relaxed, at 0 K", "program": "dft", "known_error": "In our tests of r²SCAN on three strongly magnetic metals, the net moment's fall with pressure was within 12% of the measured one in two of them, but three times too small in YFe₂, and in 29 crystals whose d ln m/d ln V was 1 or more, another meta-GGA found no magnetic order in half, and typically differed by a factor of two in the rest."}, "caution": "The crystal's structure or ground state is in some doubt; see the notes after the results.", "values": {"log_moment_slope_with_log_volume": 1.73, "hydrostatic_bulk_modulus_GPa": 204}, "structure": {"cell": {"a": 3.535, "c": 14.202}, "sites": [["Ni", "1a", 0, 0, 0], ["Ni", "1b", 0, 0, 0.5], ["Ni", "2g", 0, 0, 0.2507], ["Ni", "4i", 0, 0.5, 0.1247], ["Ni", "4i", 0, 0.5, 0.3751], ["Ga", "1c", 0.5, 0.5, 0], ["Ga", "2h", 0.5, 0.5, 0.2481], ["As", "1d", 0.5, 0.5, 0.5]], "relaxed_in": "r²SCAN", "starting_structure": "a calculated one from the Alexandria database"}, "ground_state": {"method": "r²SCAN", "program": "dft", "energy_above_hull_meV_per_atom": 10, "magnetic_order": "antiferromagnetic", "kind_of_order_is_decided_in_this_method": false}, "notes_on_the_results": {"notes": ["With 2% less and more volume (steps of 0.02 in ln V), and the shape and atoms relaxed, in the same magnetic order, the pressure changes by +4.27 and −3.88 GPa, which is a bulk modulus of 204 GPa. Each 1% of volume changes a by 0.34% and c by 0.32%.", "The integral of the spin density's size, which is 0.28 μB per atom, changes by −3.43% when squeezed and by +3.48% when stretched, so d ln m/d ln V is 1.73.", "The remaining notes are on the crystal's structure and ground state.", "The magnetic order is undecided, since the lowest states are too close to rank with confidence. DFT often gives a metal weak moments that the real one lacks, so this one's may not be real."]}, "run_times": {"this_property": ["r²SCAN relaxation in a fixed cell, 5 runs (32 atoms, 242 k-points, spin-polarised): from 64 s (1 step) to 3.4 min (3 steps) on 16 vCPUs (Intel Xeon), summing to 12 min."]}}